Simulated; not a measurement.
{"material": "amorphous In₉₃Zn₇ oxide", "nominal_atomic_percent": {"In": 37.73, "O": 59.43, "Zn": 2.84}, "how_its_cells_were_made": "The learned potential PET-MAD-S 1.6 cooled 6 melts of about 101 atoms (starting temperature 3300 to 3500 K) at 75 to 220 K/ps, with its pressure corrected to DFT's, to 45% of their starting temperature, and then to 300 K in a few ps. VASP, in r²SCAN+rVV10 without spin, then relaxed each glass's atoms and volume at 0 K. Springs kept the hot anions from pairing. So fast a quench leaves more disorder than a real glass has, and the composition may really crystallise or unmix.", "cell": "Number 6 of 6. One cell's values scatter about the glass's.", "atoms_in_the_cell": {"In": 38, "O": 60, "Zn": 3}, "structure": {"method": "A learned potential's quench, last relaxed in r²SCAN+rVV10 by our DFT code.", "cubic_cell_side_angstrom": 11.006, "positions_angstrom": {"In": [[4.24, 4.87, 6.67], [8.6, 10.6, 4.71], [7.69, 7.87, 2.7], [1.96, 7.95, 6.84], [3.64, 10.25, 0.8], [1.45, 7.09, 2.04], [9.6, 2.51, 6.71], [9.54, 7.75, 10.74], [4.8, 2.17, 1.64], [1.21, 9.16, 9.68], [7.67, 5.33, 5.44], [3.99, 3.41, 9.61], [6.87, 4.93, 1.1], [2.42, 10.02, 3.82], [1.13, 4.53, 8.85], [7.62, 2.41, 3.42], [6.1, 1.6, 6.73], [9.89, 4.54, 0.06], [3.71, 6.66, 9.5], [0.89, 5.07, 5.32], [4.61, 5.07, 3.53], [5.42, 9.78, 9.04], [6.76, 6.0, 9.0], [0.08, 1.67, 3.5], [7.06, 10.67, 0.58], [8.27, 8.76, 7.79], [7.06, 2.73, 9.56], [5.42, 8.02, 5.86], [2.94, 2.63, 4.85], [9.31, 0.3, 9.29], [5.61, 10.48, 3.61], [10.33, 10.0, 1.78], [10.17, 7.8, 5.03], [4.71, 7.49, 1.33], [2.12, 4.07, 1.34], [9.61, 5.88, 7.8], [0.41, 10.79, 6.52], [1.12, 1.51, 10.91]], "O": [[8.41, 7.18, 9.14], [1.98, 9.91, 7.69], [10.18, 9.24, 9.19], [10.73, 1.1, 8.01], [4.14, 9.49, 4.94], [0.51, 2.56, 1.66], [0.9, 10.9, 2.75], [0.33, 6.68, 6.55], [8.48, 3.41, 5.05], [0.1, 3.13, 10.03], [2.29, 0.68, 5.37], [6.89, 8.97, 4.53], [3.79, 7.08, 6.9], [6.06, 6.43, 2.54], [3.03, 2.38, 0.23], [6.89, 0.83, 4.88], [1.05, 9.07, 5.22], [6.19, 8.1, 7.83], [5.2, 0.1, 10.7], [9.15, 0.93, 2.83], [6.47, 0.97, 2.2], [8.66, 6.33, 3.9], [7.92, 4.51, 10.22], [6.12, 3.73, 2.8], [10.17, 1.0, 5.28], [4.09, 8.58, 10.37], [10.76, 4.21, 7.07], [0.41, 5.33, 1.39], [0.92, 3.15, 4.63], [0.4, 6.5, 3.78], [8.08, 1.39, 10.75], [10.39, 0.37, 0.17], [8.82, 3.72, 1.83], [3.86, 0.32, 2.64], [2.11, 10.74, 10.56], [8.71, 6.4, 1.15], [5.9, 9.2, 1.85], [5.36, 2.34, 8.51], [0.35, 8.36, 0.72], [3.27, 5.94, 2.01], [9.45, 9.06, 3.5], [4.83, 2.96, 5.69], [5.66, 6.38, 10.81], [10.65, 5.86, 9.6], [9.49, 9.67, 6.37], [5.19, 10.75, 7.24], [7.74, 4.81, 7.5], [5.66, 5.9, 5.3], [1.85, 7.36, 8.91], [3.43, 3.27, 2.87], [7.98, 1.73, 7.81], [8.51, 9.21, 0.99], [4.91, 5.18, 8.59], [7.52, 10.09, 9.3], [5.6, 3.38, 0.11], [8.64, 7.13, 6.38], [2.97, 4.93, 5.0], [2.71, 3.76, 7.78], [2.93, 8.66, 2.14], [2.66, 4.97, 10.37]], "Zn": [[3.45, 10.71, 6.58], [9.42, 1.93, 1.09], [9.83, 5.45, 2.67]]}}, "density": {"method": "The volume that VASP's r²SCAN+rVV10 gave after the learned potential's quench.", "known_error": "It was 4% from the measured density (root mean square) in 45 oxide glasses and dense films.", "g_per_cm3": 6.87}, "thermal_conductivity": {"method": "Calculated by the harmonic theory of Allen and Feldman, in r²SCAN+rVV10 without spin, by our plane-wave PAW DFT code. That relaxed the cell's atoms again at its volume, to 0.003 eV/Å, and found its force constants by perturbation theory, at 500 eV and Γ. They were interpolated to 4×4×4 wavevectors, with the long-ranged forces of the Born charges. A mode's diffusivity sums its couplings to the others by the heat flux, and we gave that sum's delta function a Gaussian's standard deviation of 0.97 meV, which is four spacings of the lower half of the modes. The modes have Bose–Einstein statistics, and the structure is frozen at every temperature. Anharmonicity, the long free paths of sound waves, any electrons' heat and a film's interfaces are left out.", "known_error": "It usually reads low, and it failed its check on films. For about 55 bulk oxide glasses at room temperature, it gave a median 0.8 of the measured value, and 0.65 to 1.1 for eight in ten. About a quarter of those were measured as diffusivities, which we multiplied by our own heat capacities. For 19 oxide and nitride films the median was 0.8 too, but that range was 0.5 to 1.6, and it predicted the changes between one laboratory's films no better than assuming none. In–Zn and In–Ga–Zn oxides read 0.45 to 0.75, and no oxide of Hf or Zr could be checked. Other temperatures are nearly unchecked, and the cold values can be much lower still, as Si₃N₄'s was at 100 K.", "at_300_k_w_per_m_k": 0.849, "along_x_y_and_z_at_300_k_w_per_m_k": [0.879, 0.852, 0.816], "by_temperature_w_per_m_k": {"100 K": 0.469, "150 K": 0.623, "200 K": 0.73, "250 K": 0.801, "300 K": 0.849, "400 K": 0.906, "500 K": 0.935, "600 K": 0.953}}, "dielectric_response": {"method": "Perturbation theory in r²SCAN+rVV10 by our DFT code, on a shifted 2×2×2 mesh, with the ions' part from the harmonic modes at Γ. One soft mode can dominate that part in a cell.", "known_error": "These weren't themselves checked against measurements. In 356 oxide cells both constants were a median 2% above those of a method in VASP, whose static constant erred by about 25% against measured oxides. That one was 1.6 to 1.8 times too high for five of nine films with much La or Zr, and only 0.4 to 0.6 of the four highest measured constants, those of Nb₂O₅, SrTa₂O₆, LaLuO₃ and a bismuth borate.", "electronic_dielectric_constant": 4.56, "static_dielectric_constant": 14.5, "mean_born_charges_e": {"In": 3.26, "O": -2.17, "Zn": 2.1}}, "notes_on_the_results": {"remarks": ["3 of the 6 melts showed Bragg peaks at first, and ended amorphous only when cooled again, faster."]}, "run_times": ["r²SCAN+rVV10 relaxation, perturbation theory with a field and Allen–Feldman sums in our DFT code (101 atoms): 781 s on 16 vCPUs (AMD EPYC)."]}